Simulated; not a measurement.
{"formula": "MgCdO2", "space_group": "Cm", "property": "point defect", "of": {"defect": "Li on Cd's site", "site": ["Cd", "2a", 0.7488, 0, 0.2342]}, "method": {"name": "HSE06 supercell at one k-point, with the atoms held where r²SCAN left them after a search in PBEsol, and corrected for its size", "program": "VASP 6.6.1, with our DFT code for the band gap and the permittivities, and pydefect 0.10.1 for the correction", "known_error": "Only two deep acceptors' levels were checked, which were 0.06 and 0.13 eV deeper than measured; it binds localised holes less deeply than our study in r²SCAN, by up to 2 eV in the widest gaps."}, "notes": ["Charges from +1 to −1 were calculated, in a supercell of 72 atoms whose images lie 10.1 Å apart. There, at one mean-value k-point, away from Γ, VASP relaxed eleven defect structures with PBEsol, and then, with r²SCAN, the best at each charge that the defect held. A relaxation stops, often at its first step in the second functional, once it is predicted to gain under 4 meV more in the first or 8 meV in the second, and that gain is counted. One that runs out of steps may have up to 50 meV left. The size correction (after Kumagai and Oba) uses a static permittivity of 7.3 to 8.1 by axis. Of two sites it is on the one that is lowest at a charge of −1, by 0.03 eV in PBEsol. Its other charges were started only there, and on another site its levels may differ.", "This Li has no valence electron left to give once the defect's charge is −1, so at +1 the further holes are on the host's atoms. Only the nearest neighbours are listed, so longer bonds may be left out.", "The remaining notes are on the crystal's structure and ground state.", "The gap of an oxide of Zn, Cd, In or tetravalent Sn in r²SCAN is often half the real one."], "caution": "Some of these results are doubtful; see the notes after them.", "structure": {"cell": {"a": 11.229, "b": 3.363, "c": 5.952, "beta": 99.67}, "sites": [["Mg", "2a", 0, 0, 0], ["Mg", "2a", 0.2581, 0, 0.7583], ["Cd", "2a", 0.5074, 0, 0.5137], ["Cd", "2a", 0.7488, 0, 0.2342], ["O", "2a", 0.0811, 0, 0.7308], ["O", "2a", 0.3088, 0, 0.4593], ["O", "2a", 0.549, 0, 0.1668], ["O", "2a", 0.8222, 0, 0.9148]], "relaxed_in": "r²SCAN", "starting_structure": "a calculated one from the Alexandria database"}, "values": {"host_band_gap_eV": 2.42, "stable_charges": [1, -1], "further_charges_may_be_stable": true, "transition_levels": [{"charges": "+1/-1", "above_valence_band_eV": 0.66, "below_conduction_band_eV": 1.76}]}, "ground_state": {"method": "r²SCAN", "program": "our DFT code", "energy_above_hull_meV_per_atom": 121, "magnetic_order": "none"}, "notes_on_the_results": {"notes": ["VASP then ran HSE06 on three of the defect's structures and on the perfect cell, with the atoms held. Those are the states that were stable in r²SCAN or might become so, and the hybrid hasn't tested any other charge. The valence-band top is the perfect cell's highest level, moved by r²SCAN's step from its k-point to the true top, and the gap of 2.4 eV is HSE06's by our DFT code.", "As the Fermi level rises through the gap, the defect's charge goes from +1 to −1. (+1/−1) lies 0.66 eV above the valence-band top and 1.76 eV below the conduction-band bottom. It takes more than one electron at once, but there the charge 0 lies 0.00 eV higher, so near that a negative U isn't shown.", "Counting from the valence-band top, the study from r²SCAN's energies, in the same gap, has (+1/0) unsettled at 0.05 eV; (0/−1) at 1.04 eV. That study's energy at a charge of 0 isn't plain r²SCAN's, whose self-interaction tends to spread a carrier. The trapped hole's energy is taken from its orbital, as calculated in the same structure without that carrier.", "At a charge of −1, it has 4 O at 2.01 to 2.12 Å, where Cd had 4 O at 2.18 to 2.21 Å. At a charge of +1, it has 4 O at 1.94 to 2.00 Å, where Cd had 4 O at 2.18 to 2.21 Å, and lies 0.3 Å off the site, and 2 O atoms have moved 0.9 Å off their sites, and two O have formed a bond of 1.54 Å.", "At a charge of +1, HSE06 leaves a force of 0.8 eV/Å, net of any in the perfect cell, on an atom, so that state might gain up to some tenths of an eV by relaxing. With self-interaction taken out, the study in r²SCAN traps a hole 1.04 eV from the valence-band top, at a charge of 0. Methods can differ by half an eV or more on such a carrier, even on one structure.", "HSE06 often makes so wide a gap too narrow, by a few tenths of an eV or, in the widest, by over 2 eV, so levels may lie further from one edge or both than is given, and one just inside the true gap may be missed.", "The remaining notes are on the crystal's structure and ground state.", "Another structure of this formula, one from OQMD in space group R-3m, lies 62 meV per atom below the crystal."]}, "run_times": {"this_property": ["Our DFT code, r²SCAN single point (8 atoms, 80 k-points): 5 s on 4 vCPUs (AMD EPYC).", "Our DFT code, HSE06 single point (8 atoms, 128 k-points): 41 s on 16 vCPUs (AMD EPYC).", "Our DFT code, r²SCAN single point with band energies (8 atoms, 225 k-points, bands at 4 k-points): 7 s on 4 vCPUs (AMD EPYC).", "Our DFT code, r²SCAN DFPT Γ-point phonons, permittivity and Born charges with their ground state (8 atoms, 216 k-points, further k-points of its own for the field's response): 83 s on 16 vCPUs (AMD EPYC).", "pydefect, finite-size charge corrections, 19 runs: 2 to 3 s each on 4 vCPUs, summing to 46 s.", "Its runs, timed or not, include those on the perfect crystal, and the semilocal search for the defect's structures."]}}